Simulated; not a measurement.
{"formula": "Eu3CdO", "space_group": "Pm-3m", "property": "relaxed structure and formation energy", "method": {"name": "r²SCAN+rVV10", "program": "dft"}, "notes": ["A learned potential took the relaxation's first steps, and DFT finished it. No distortion of lower symmetry was looked for, except any that an order of spins or orbitals brings, so the crystal may be unstable against one.", "The hull is built from a list of measured and predicted phases of these elements, in the same method. Most of those were relaxed by a learned potential and then loosely by DFT, which in a few left the potential's cell as it was.", "The states at the Fermi level are averaged over about 0.1 eV.", "Our list of phases has no other structure of this formula, so none was compared.", "r²SCAN puts Eu's filled 4f levels too high, which narrows the gap of a compound of divalent Eu or closes it, and its volume can be 5% too small. It also binds trivalent Eu too weakly, by about 0.6 eV for each Eu atom beyond its usual error, in our test against measurement."], "caution": "Some of these results are doubtful; see the notes after them.", "values": {"formation_energy_eV_per_atom": -1.407, "energy_above_hull_meV_per_atom": 0, "cohesive_energy_eV_per_atom": 3.68, "band_gap_eV": 0.0, "states_at_fermi_level_per_eV_per_atom": 1.25, "unenhanced_sommerfeld_coefficient_mJ_per_K2_per_mol_of_atoms": 2.94, "density_g_per_cm3": 7.75, "volume_Å3_per_atom": 25.04, "magnetic_order": "ferromagnetic", "kind_of_order_is_decided_in_this_method": true, "net_moment_μB_per_formula_unit": 22.49, "dimensions_of_bonding": 3, "is_polar": false, "nearest_neighbours_Å": {"Eu–O": 2.5, "Eu–Cd": 3.54}, "neighbours": {"Eu": "2 O at 2.50 Å (180° apart), 8 Eu at 3.54 Å and 4 Cd at 3.54 Å", "Cd": "12 Eu at 3.54 Å [cuboctahedron]", "O": "6 Eu at 2.50 Å [OEu₆ octahedron]"}, "lowest_mixture_of_other_formulas": [{"formula": "EuCd", "space_group": "Pm-3m", "share_of_atoms": 0.4, "formation_energy_eV_per_atom": -0.396, "structure_is_from": "the Materials Project"}, {"formula": "EuO", "space_group": "Fm-3m", "share_of_atoms": 0.4, "formation_energy_eV_per_atom": -3.118, "structure_is_from": "the Materials Project"}, {"formula": "Eu", "share_of_atoms": 0.2}], "energy_above_that_mixture_meV_per_atom": -1}, "structure": {"cell": {"a": 5.003}, "sites": [["Eu", "3c", 0, 0.5, 0.5], ["Cd", "1a", 0, 0, 0], ["O", "1b", 0.5, 0.5, 0.5]], "relaxed_in": "r²SCAN+rVV10", "before_relaxation": {"source": "a calculated one from the Alexandria database", "space_group": "Pm-3m", "cell": {"a": 5.081}, "sites": [["Eu", "3c", 0, 0.5, 0.5], ["Cd", "1a", 0, 0, 0], ["O", "1b", 0.5, 0.5, 0.5]]}}, "notes_on_the_results": {"notes": ["The formation energy is relative to distorted bcc Eu (antiferromagnetic in r²SCAN+rVV10), hcp Cd and O₂ molecules.", "The relaxed crystal is itself among the listed phases, one from Alexandria.", "r²SCAN+rVV10 can choose the wrong magnetic order in a metal."], "on_the_method": {"known_error": "On compounds with a large volume per atom in our tests, it missed measured formation enthalpies by 0.06 eV per atom and volumes by 1.7% on average. Its competing phases and elements may have used any of our builds. Put on one zero, their energies agreed within 0.13 meV per atom in nine of ten, but about one magnetic run in fifty ended in another state."}}, "run_times": {"relaxation_and_ground_state": ["The learned potential PET-OMat, first guess at the structure, which DFT may not use (5 atoms): 10 s on 4 vCPUs (AMD EPYC).", "r²SCAN+rVV10 single point, 8 runs (spin-polarised): from 4 s (5 atoms, 5×5×5 k-mesh) to 11 s (5 atoms, 1,024 k-points) on 4 vCPUs (AMD EPYC), summing to 66 s.", "r²SCAN+rVV10 single point, 3 runs (spin-polarised): from 6 s (20 atoms, 64 k-points, light settings) to 39 s (20 atoms, 256 k-points) on 16 vCPUs, summing to 56 s.", "r²SCAN+rVV10 relaxation, 3 runs (spin-polarised): from 6 s (5 atoms, 500 k-points, 4 steps) to 17 s (20 atoms, 108 k-points, 5 steps) on 16 vCPUs (AMD EPYC), summing to 36 s.", "r²SCAN+rVV10 single point with band energies (5 atoms, 1,024 k-points, bands at 100 k-points, spin-polarised): 7 s on 16 vCPUs (AMD EPYC).", "Together these used 31 vCPU-minutes."]}}